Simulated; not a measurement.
{"formula": "BaV2O5(SeO3)", "space_group": "Pnma", "property": "the paramagnet's gap, local moments and mass enhancement, from its d electrons' repulsion", "method": {"name": "DFT+DMFT, starting from the crystal as relaxed in r²SCAN", "program": "w2dynamics 1.1.5; Quantum ESPRESSO 7.5; TRIQS 4.0.2", "settings": {"double_counting": "following", "kelvin": 600, "anion_u": true}, "run_in": "r²SCAN+DMFT at 600 K", "by_quantity": ["band gap: r²SCAN+DMFT at 600 K, paramagnetic"], "in_general": "Dynamical mean-field theory solves open d shells' density–density repulsion by quantum Monte Carlo, without magnetic order, spin–orbit coupling or correlations between atoms. It starts from DFT, with a fixed U lowering anions' p levels. U is from linear response (±0.5 eV), and J 70% of the atom's. Gaps are mostly within 1 eV of measurement (Fe₂O₃'s is nearly doubled), γ within about threefold. Some Mott insulators stay metallic. Its bands are r²SCAN's, or PBEsol's if that loop fails, lets a d count run away or loses a high spin. In our tests its gaps on r²SCAN's and PBEsol's bands differed by up to about 0.8 eV, either way. On r²SCAN's its γ was lower in 9 of 10 metals, typically by 15%, and so further below measurement in 8. On r²SCAN's bands over a third of the high-spin oxides of Mn, Fe and Co didn't settle, and so got no values. On PBEsol's, the fluoride MnF₂'s gap is 2 to 4 eV too narrow. Quantum ESPRESSO gives the bands and U. TRIQS gives the orbitals and lattice sums, and w2dynamics the Monte Carlo, which TRIQS repeats. Our own scripts run the loop, fit the self-energy, and derive gaps, masses and γ.", "caveats": ["A broad band may give none, though it holds many states. The gap is found from a self-energy that is continued from imaginary frequencies, so gaps that differ by under about 0.4 eV may differ only by noise.", "Hund's coupling, the double counting and the use of a U on anions were chosen here to suit measured gaps, masses and heat capacities, perhaps including this crystal's."]}, "structure": {"cell": {"a": 14.051, "b": 5.366, "c": 9.02}, "sites": [["Ba", "4c", 0.0784, 0.25, 0.199], ["V", "4c", 0.2868, 0.25, 0.4404], ["V", "4c", 0.3391, 0.25, 0.0313], ["Se", "4c", 0.1021, 0.25, 0.7798], ["O", "4c", 0.2754, 0.25, 0.1878], ["O", "4c", 0.3043, 0.25, 0.614], ["O", "4c", 0.451, 0.25, 0.079], ["O", "4c", 0.4851, 0.25, 0.7373], ["O", "8d", 0.112, 0.0041, 0.9061], ["O", "8d", 0.1932, 0.0133, 0.4226]], "relaxed_in": "r²SCAN", "starting_structure": "a measured one from the Crystallography Open Database"}, "values": {"paramagnet's_state_by_DMFT_(insulator_semimetal_bad_metal_damped_metal_or_Fermi_liquid)": "insulator", "paramagnet's_gap_by_DMFT_in_eV": 2.5, "magnetic_ions'_share_of_the_states_at_the_poorer_edge_of_the_gap_by_DMFT_taken_as_0_if_there_is_no_gap_or_a_wide_band_sets_it_in_%": 0, "mass_enhancement_by_DMFT": null, "electronic_heat_capacity_coefficient_γ_by_DMFT_per_formula_unit_in_mJ/(mol_K²)": null, "paramagnet's_largest_lasting_local_moment_along_one_axis_by_DMFT_in_μB": 0.1, "largest_instantaneous_local_moment_along_one_axis_by_DMFT_in_μB": 1.46}, "notes_on_the_results": {"notes": ["DFT+DMFT of the paramagnet at 600 K, by w2dynamics and TRIQS on Quantum ESPRESSO's r²SCAN bands without spin (with a GGA's pseudopotentials). A fixed U, from linear response in other compounds, acts on the p shells: 8 eV on O and 3 eV on Se. The d shells have U from linear response in PBEsol and J at 70% of the free atom's: 5.6 and 0.64 eV for V1; 5.3 and 0.64 eV for V2.", "The paramagnet is an insulator, with a gap of 2.5 eV, where the bands have a gap of 2.3 eV. In their nearest 0.5 eV, the main bodies of states are 2% V1 d and 0% V2 d on the filled side and 80% V1 d and 5% V2 d on the empty one.", "V1's d shell holds 2.48 electrons with its share of the bonds (2.70 in the bands), and that number fluctuates by ±1.00. Electrons in each orbital (x lies along a, and z at right angles to a and b): dx²−y² 0.30; dyz 0.51; dxz 0.54; dxy 0.53; dz² 0.60.", "V1's moment is 1.44 μB at any instant, as a root mean square along one axis, and 0.05 μB of that lasts rather than being screened. Its d states peak at about −5.0, +1.4, +2.3 and +3.8 eV from the middle of the gap.", "V2's d shell holds 2.57 electrons with its share of the bonds (2.78 in the bands), and that number fluctuates by ±1.03. Electrons in each orbital, lowest level first: e 0.45; e 0.47; t₂ 0.53; t₂ 0.54; t₂ 0.59.", "V2's moment is 1.46 μB at any instant, as a root mean square along one axis, and 0.00 μB of that lasts rather than being screened. Its d states peak at about −5.1, +3.0 and +4.5 eV from the middle of the gap. Peaks that lie over 1 eV away are rough, and may merge. A broad band may give none, though it holds many states. The gap is found from a self-energy that is continued from imaginary frequencies, so gaps that differ by under about 0.4 eV may differ only by noise."]}, "run_times": {"this_calculation": ["Quantum ESPRESSO, DFPT@PBEsol linear-response Hubbard U with its ground state (48 atoms, 2 perturbed atoms, coarse k- and q-meshes): 62 min on 16 vCPUs (AMD EPYC)."]}}